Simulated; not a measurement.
{"material": "amorphous SiO₂/largely crystalline HfO₂ with an oxide layer of 50% Ce and 50% W", "family": "dipole layers between amorphous silica and largely crystalline hafnia", "design": {"dopant": "Ce", "codopant": "W", "share": 50}, "added_cations_1e14_per_cm2": {"Ce": 3.63, "W": 3.63}, "method": "Learned potentials made this structure. NEP89 quenched the two films, and PET-MAD relaxed them, and then, with every mass set to 25 u, melted the middle of the stack at 5000 K, held it at 3200 K for 4.5 ps, cooled it to 1400 K in 9 ps and then to 100 K, and relaxed it. r²SCAN at 500 eV (PAW, Γ point, dipole correction) then relaxed it for up to 12 steps, towards 0.12 eV/Å. Atoms tagged 0 stayed where the potentials put them, and those tagged 2 moved as one body. The undoped stacks' and crystalline oxides' values were calculated beforehand in the DFT code, with the same PAW files. A threshold shift is the vacuum step of a blank, which is the same stack with a layer of HfO₂, less this stack's.", "check_against_measurements": "This method missed its check: for six elements, differences between mean shifts were 0.32 V off, where 0.25 was allowed and predicting no change gives 0.44. That supports a large change's direction, and not its size. The other quantities are unchecked. No measured shift was compared for Ce. No measured shift was compared for W.", "limits": "There is no silicon channel, gate metal or fixed charge, and the layer was put at the interface by hand. The potentials have no explicit long-range electrostatics. PET-MAD's energies favour large dipoles more than r²SCAN's do, so it probably exaggerates differences between layers. The slab's free faces can set its gap. The melt's height is fixed by an assumed volume for each oxide, which the added thickness mostly repeats.", "note": "This is one small glass. Its step scatters from glass to glass by 0.6 to 1.2 V, depending on the layer, so only the mean of many is a prediction. A state's shares are as the DFT code divides it among the atoms, and another division would give other shares.", "zero_of_the_shifts": "The blank only adds HfO₂ to HfO₂, which should shift nothing, yet its vacuum step lies 0.26 ± 0.05 V from that of the stack with no layer, for an unknown cause. So the zero of these shifts is unsure by about that much, and those from the blank were mostly more negative than the measured ones.", "threshold_shift_of_all_cells_V": {"mean": -0.465, "standard_error": 0.059, "cells": 124, "mean_from_the_stack_with_no_layer": -0.196}, "r2SCAN": {"vacuum_step_hafnia_less_silica_eV": -0.361, "slab_gap_eV": 0.959, "highest_filled_state_shares": {"O": 0.95, "Si": 0.0, "Hf": 0.05, "Ce": 0.0, "W": 0.0}, "lowest_empty_state_shares": {"O": 0.04, "Si": 0.0, "Hf": 0.0, "Ce": 0.96, "W": 0.0}, "threshold_shift_V": -1.183, "largest_force_left_eV_per_angstrom": 0.1, "dopants": {"Ce": {"effective_coordination_number": 4.89, "oxygen_bond_angstrom": 2.212, "share_of_its_oxygens_on_Si": 0.14, "share_of_its_oxygens_on_Hf": 0.57}, "W": {"effective_coordination_number": 4.37, "oxygen_bond_angstrom": 1.818, "share_of_its_oxygens_on_Si": 0.0, "share_of_its_oxygens_on_Hf": 0.56}}, "Si_O_Si_bridges": 45, "oxygens_on_one_Si": 6, "O_O_bonds": 0}, "structure_from_the_learned_potentials": {"cell_angstrom": [10.5, 10.5, 30.0], "elements": "O Si Si Si O O O Si O O O O O O O Si O O Si Si O O Si O O Si O O Si O Si O Si O Si O O O Si O O O O O Si Si O O O Si O O O O Si O O Si O O O O O Si O Si O Si Si Si O O O O O Hf O Hf O O Hf Hf Hf Hf Hf O O O Hf O O O O Hf O Hf O O O O O O O O O O O O O Hf O Hf Hf O Hf Hf O O O O Hf Hf O O O Hf O O Hf O Hf Hf Hf O O O Hf O O O O Hf O O O Ce O W W O O O W O Ce O O O O O O Ce O O O W Ce O O O O O", "tags": "1110101001101010110001001000111010000111111011110110101010000101001110101111211111112121212222212212122212221221222111112111222111222211221221211111111111111111111111111111", "positions_angstrom": [[1.894, 7.175, 9.541], [6.298, 9.147, 10.348], [3.779, 2.265, 15.476], [6.634, 8.382, 7.342], [7.306, 2.562, 18.359], [3.826, 2.789, 8.657], [6.946, 7.874, 11.159], [9.465, 2.589, 8.11], [0.504, 2.255, 7.646], [10.217, 3.812, 11.79], [2.07, 9.422, 11.55], [0.215, 10.23, 7.604], [6.193, 5.26, 11.279], [9.564, 5.928, 5.923], [4.662, 9.113, 10.489], [0.152, 10.073, 5.968], [10.467, 1.683, 16.69], [6.546, 2.74, 10.297], [8.408, 1.641, 5.673], [4.251, 2.934, 7.118], [5.741, 6.997, 7.344], [0.794, 7.346, 16.803], [5.97, 5.375, 7.265], [7.142, 5.053, 6.201], [8.4, 5.962, 12.451], [5.689, 0.572, 5.935], [8.088, 7.968, 6.799], [10.138, 7.206, 8.233], [9.735, 2.254, 11.318], [2.952, 6.276, 11.832], [6.859, 4.33, 10.142], [8.391, 1.663, 7.308], [3.453, 3.798, 9.865], [6.766, 9.087, 8.784], [2.854, 0.858, 5.981], [1.548, 0.157, 5.309], [4.211, 0.313, 5.265], [1.442, 0.738, 9.775], [0.289, 7.485, 9.681], [0.029, 0.868, 11.731], [4.007, 5.344, 9.587], [3.28, 8.8, 16.295], [1.932, 4.428, 10.132], [4.683, 4.481, 6.818], [9.386, 5.208, 11.371], [3.68, 9.645, 11.706], [4.148, 8.926, 13.037], [9.48, 2.24, 9.703], [3.076, 2.492, 6.056], [6.888, 1.629, 11.452], [3.956, 0.772, 16.025], [6.43, 4.784, 8.701], [10.346, 6.366, 10.787], [9.149, 4.119, 7.714], [6.871, 6.512, 12.096], [2.651, 0.53, 7.591], [8.296, 0.996, 14.848], [9.586, 7.378, 6.7], [9.504, 0.503, 5.275], [8.792, 3.213, 5.274], [6.974, 1.133, 5.084], [3.869, 3.257, 11.348], [6.045, 9.573, 6.43], [4.262, 2.074, 12.392], [5.433, 1.809, 6.972], [8.686, 4.574, 6.22], [10.467, 8.992, 10.24], [0.842, 10.223, 10.883], [2.64, 5.958, 10.279], [1.196, 0.878, 8.225], [3.77, 0.748, 11.676], [10.424, 8.464, 5.802], [9.814, 10.244, 19.587], [5.068, 4.22, 19.595], [6.135, 9.695, 15.988], [3.113, 8.526, 20.744], [10.159, 1.227, 23.1], [3.226, 4.234, 20.714], [1.279, 4.939, 20.206], [8.429, 8.034, 21.186], [2.596, 1.154, 20.275], [10.246, 3.653, 20.806], [10.376, 8.863, 20.785], [5.807, 2.269, 19.693], [6.659, 5.006, 24.489], [0.317, 2.425, 13.928], [4.911, 8.958, 24.853], [4.98, 8.039, 21.3], [4.911, 7.59, 23.383], [3.402, 6.226, 20.109], [3.155, 3.756, 22.903], [6.659, 6.474, 23.094], [10.163, 3.756, 22.906], [10.159, 5.005, 24.492], [3.157, 1.227, 23.098], [3.825, 10.084, 17.85], [4.906, 3.709, 24.854], [1.412, 8.955, 24.855], [6.645, 6.614, 19.988], [10.158, 6.475, 23.098], [3.386, 5.295, 14.405], [1.411, 3.708, 24.866], [1.408, 0.898, 24.915], [8.409, 0.901, 24.914], [8.318, 2.045, 12.06], [8.406, 6.153, 24.912], [6.666, 3.754, 22.906], [4.91, 0.899, 24.907], [8.328, 5.645, 18.075], [4.91, 2.34, 23.382], [6.667, 9.003, 22.9], [1.364, 2.867, 17.731], [1.408, 7.59, 23.38], [1.408, 6.151, 24.913], [8.41, 7.592, 23.381], [8.67, 1.251, 19.274], [2.744, 3.045, 19.161], [8.945, 5.242, 20.758], [2.581, 8.328, 18.795], [6.902, 0.464, 20.238], [10.159, 10.252, 24.486], [1.663, 6.405, 18.739], [1.468, 2.567, 21.338], [5.906, 6.735, 13.342], [3.161, 6.476, 23.098], [6.662, 10.255, 24.485], [10.161, 9.004, 22.899], [8.646, 2.368, 21.091], [6.548, 8.959, 20.402], [5.471, 8.831, 18.54], [1.408, 2.342, 23.389], [8.411, 2.344, 23.387], [3.158, 10.251, 24.485], [8.414, 3.71, 24.864], [2.419, 3.033, 15.952], [7.898, 8.369, 18.794], [3.158, 5.004, 24.49], [6.663, 1.226, 23.095], [4.347, 2.314, 21.16], [4.911, 6.152, 24.916], [8.413, 8.958, 24.856], [3.923, 6.964, 13.409], [3.158, 9.003, 22.898], [10.209, 7.27, 19.358], [10.3, 2.588, 19.084], [9.626, 5.809, 16.202], [6.265, 7.046, 16.815], [7.173, 8.632, 17.024], [8.436, 6.522, 19.62], [8.754, 3.629, 15.615], [1.398, 7.572, 21.3], [6.822, 0.099, 10.923], [9.605, 2.12, 15.196], [0.247, 5.365, 14.51], [1.817, 4.246, 13.77], [7.833, 0.095, 17.59], [8.577, 8.004, 16.11], [4.023, 10.257, 20.073], [5.206, 2.976, 15.752], [5.024, 1.273, 18.244], [3.502, 2.36, 13.794], [4.98, 6.169, 18.414], [0.631, 4.792, 17.531], [0.771, 9.886, 15.275], [1.576, 10.09, 20.964], [1.664, 8.459, 15.632], [6.511, 1.401, 16.467], [5.842, 1.919, 12.661], [8.436, 4.641, 10.216], [2.212, 0.774, 18.317], [2.008, 7.611, 14.112], [3.181, 5.826, 17.545]]}, "structure_after_r2SCAN": {"cell_angstrom": [10.5, 10.5, 30.0], "elements": "O Si Si Si O O O Si O O O O O O O Si O O Si Si O O Si O O Si O O Si O Si O Si O Si O O O Si O O O O O Si Si O O O Si O O O O Si O O Si O O O O O Si O Si O Si Si Si O O O O O Hf O Hf O O Hf Hf Hf Hf Hf O O O Hf O O O O Hf O Hf O O O O O O O O O O O O O Hf O Hf Hf O Hf Hf O O O O Hf Hf O O O Hf O O Hf O Hf Hf Hf O O O Hf O O O O Hf O O O Ce O W W O O O W O Ce O O O O O O Ce O O O W Ce O O O O O", "tags": "1110101001101010110001001000111010000111111011110110101010000101001110101111211111112121212222212212122212221221222111112111222111222211221221211111111111111111111111111111", "positions_angstrom": [[1.896, 7.165, 9.53], [6.27, 9.15, 10.345], [3.645, 2.247, 15.534], [6.634, 8.382, 7.342], [7.16, 2.615, 18.494], [3.826, 2.789, 8.657], [6.912, 7.88, 11.163], [9.465, 2.589, 8.11], [0.504, 2.255, 7.646], [10.184, 3.809, 11.794], [2.049, 9.41, 11.553], [0.215, 10.23, 7.604], [6.178, 5.265, 11.283], [9.564, 5.928, 5.923], [4.633, 9.111, 10.468], [0.152, 10.073, 5.968], [10.3, 1.715, 16.764], [6.511, 2.748, 10.3], [8.408, 1.641, 5.673], [4.251, 2.934, 7.118], [5.741, 6.997, 7.344], [0.72, 7.357, 16.902], [5.97, 5.375, 7.265], [7.142, 5.053, 6.201], [8.389, 5.975, 12.435], [5.689, 0.572, 5.935], [8.088, 7.968, 6.799], [10.138, 7.206, 8.233], [9.702, 2.247, 11.321], [2.927, 6.294, 11.827], [6.842, 4.335, 10.149], [8.391, 1.663, 7.308], [3.431, 3.78, 9.881], [6.766, 9.087, 8.784], [2.854, 0.858, 5.981], [1.548, 0.157, 5.309], [4.211, 0.313, 5.265], [1.443, 0.723, 9.772], [0.294, 7.477, 9.679], [0.022, 0.873, 11.725], [4.007, 5.321, 9.618], [3.286, 8.76, 16.499], [1.91, 4.422, 10.111], [4.683, 4.481, 6.818], [9.367, 5.21, 11.362], [3.662, 9.615, 11.706], [4.138, 8.867, 13.018], [9.465, 2.233, 9.701], [3.076, 2.492, 6.056], [6.835, 1.636, 11.46], [3.8, 0.788, 16.165], [6.43, 4.784, 8.701], [10.343, 6.352, 10.776], [9.149, 4.119, 7.714], [6.854, 6.518, 12.099], [2.651, 0.53, 7.591], [8.121, 1.108, 14.954], [9.586, 7.378, 6.7], [9.504, 0.503, 5.275], [8.792, 3.213, 5.274], [6.974, 1.133, 5.084], [3.792, 3.218, 11.371], [6.045, 9.573, 6.43], [4.204, 2.057, 12.437], [5.433, 1.809, 6.972], [8.686, 4.574, 6.22], [10.463, 8.984, 10.23], [0.829, 10.217, 10.883], [2.629, 5.943, 10.28], [1.196, 0.878, 8.225], [3.752, 0.717, 11.724], [10.424, 8.464, 5.802], [9.683, 10.292, 19.74], [4.906, 4.267, 19.775], [6.024, 9.745, 16.128], [2.97, 8.586, 20.909], [10.007, 1.261, 23.242], [3.06, 4.26, 20.865], [1.106, 4.978, 20.346], [8.294, 8.058, 21.321], [2.439, 1.199, 20.425], [10.094, 3.68, 20.95], [10.236, 8.914, 20.941], [5.688, 2.33, 19.873], [6.507, 5.04, 24.63], [0.161, 2.454, 13.993], [4.758, 8.992, 24.995], [4.84, 8.07, 21.414], [4.758, 7.624, 23.525], [3.225, 6.26, 20.253], [3.002, 3.79, 23.045], [6.506, 6.508, 23.236], [10.01, 3.79, 23.048], [10.006, 5.039, 24.633], [3.004, 1.261, 23.239], [3.701, 10.138, 18.019], [4.754, 3.743, 24.995], [1.259, 8.989, 24.996], [6.52, 6.65, 20.09], [10.006, 6.509, 23.24], [3.376, 5.195, 14.343], [1.259, 3.742, 25.007], [1.256, 0.932, 25.057], [8.256, 0.935, 25.056], [8.282, 2.027, 12.051], [8.253, 6.187, 25.054], [6.514, 3.788, 23.047], [4.758, 0.933, 25.049], [8.262, 5.671, 18.199], [4.757, 2.374, 23.524], [6.514, 9.037, 23.042], [1.234, 2.849, 17.854], [1.256, 7.624, 23.522], [1.255, 6.185, 25.054], [8.257, 7.626, 23.522], [8.543, 1.282, 19.393], [2.581, 3.103, 19.282], [8.802, 5.277, 20.883], [2.438, 8.378, 18.952], [6.77, 0.505, 20.364], [10.007, 10.286, 24.628], [1.53, 6.455, 18.923], [1.326, 2.624, 21.475], [5.905, 6.712, 13.364], [3.008, 6.51, 23.24], [6.509, 10.289, 24.626], [10.009, 9.038, 23.041], [8.49, 2.409, 21.199], [6.426, 9.004, 20.564], [5.37, 8.934, 18.681], [1.256, 2.376, 23.531], [8.259, 2.378, 23.529], [3.006, 10.285, 24.626], [8.262, 3.744, 25.006], [2.278, 3.023, 16.0], [7.772, 8.416, 18.945], [3.006, 5.038, 24.631], [6.51, 1.26, 23.237], [4.179, 2.338, 21.286], [4.758, 6.186, 25.057], [8.26, 8.992, 24.998], [3.91, 6.914, 13.418], [3.006, 9.037, 23.04], [10.076, 7.323, 19.478], [10.183, 2.616, 19.201], [9.549, 5.859, 16.362], [6.123, 7.103, 16.995], [7.045, 8.678, 17.179], [8.317, 6.568, 19.748], [8.654, 3.748, 15.708], [1.247, 7.616, 21.427], [6.767, 0.105, 10.931], [9.449, 2.208, 15.284], [0.205, 5.38, 14.633], [1.702, 4.211, 13.883], [7.732, 0.133, 17.723], [8.454, 8.031, 16.271], [3.862, 10.305, 20.214], [5.06, 2.978, 15.8], [4.881, 1.344, 18.415], [3.41, 2.3, 13.838], [4.822, 6.224, 18.594], [0.492, 4.802, 17.626], [0.852, 9.864, 15.398], [1.426, 10.145, 21.13], [1.702, 8.422, 15.771], [6.367, 1.454, 16.64], [5.795, 1.949, 12.671], [8.42, 4.637, 10.211], [2.06, 0.825, 18.451], [2.087, 7.561, 14.254], [3.03, 5.874, 17.694]]}, "run_times": ["melt and quench of 2 cells with the learned potential PET-MAD, 64 runs (172 atoms): 3,196 to 5,453 s each on 4 vCPUs (AMD EPYC).", "r²SCAN relaxation, 128 runs (172 atoms): 432 to 8,788 s each on 16 vCPUs (AMD EPYC, Intel Xeon).", "HSE06 single point, 4 runs (172 atoms): 599 to 1,943 s each on 16 vCPUs (AMD EPYC, Intel Xeon)."]}